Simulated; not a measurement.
{"formula": "Nb3W5", "space_group": "Im-3m", "property": "plasma frequency and Fermi velocity", "method": {"name": "r²SCAN", "program": "The DFT code and BoltzTraP2 26.3.1", "known_error": "In our tests on 28 metals, its plasma frequencies missed the measured ones by 13% in the median and were mostly too high, most of all in the magnets Fe and FeSn, at 1.7 and 2.6 times the measured."}, "notes": ["BoltzTraP2 interpolated the bands from 165 irreducible k-points. The sums over the Fermi surface are at 300 K, without spin–orbit coupling. The plasma frequency is Drude's, unscreened. All electrons are taken to have one mean free path λ, which isn't calculated. Correlations that make electrons heavier are left out."], "values": {"plasma_frequency_eV": 7.47, "rms_fermi_velocity_1e5_m_per_s": 8.98, "resistivity_times_mean_free_path_1e-16_ohm_m2": 8.3}, "structure": {"cell": {"a": 6.419}, "sites": [["Nb", "6b", 0, 0.5, 0.5], ["W", "2a", 0, 0, 0], ["W", "8c", 0.25, 0.25, 0.25]], "relaxed_in": "r²SCAN", "starting_structure": "a calculated one from the Alexandria database"}, "ground_state": {"method": "r²SCAN", "program": "dft", "energy_above_hull_meV_per_atom": 12, "magnetic_order": "none"}, "run_times": {"this_property": ["r²SCAN single point with band energies, 3 runs (8 atoms, 7×7×7 k-mesh): from 8 s (bands at 35 k-points) to 12 s (bands at 165 k-points) on 4 vCPUs (AMD EPYC), summing to 32 s.", "r²SCAN single point with band energies, 2 runs (8 atoms, 7×7×7 k-mesh, bands at 320 k-points): 9 to 12 s each on 16 vCPUs (AMD EPYC).", "BoltzTraP2, band interpolation and Boltzmann transport, 3 runs (8 atoms, 12 bands): from 18 s (165 irreducible k-points) to 26 s (72 irreducible k-points) on 4 vCPUs (AMD EPYC), summing to 65 s.", "Together these used 12 vCPU-minutes."]}}